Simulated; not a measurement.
{"formula": "Cs2MnSnBr6", "space_group": "Fm-3m", "property": "electric field gradients and quadrupole couplings", "method": {"name": "r²SCAN+U+rVV10 (U = 1.7 eV on Mn)", "program": "dft", "known_error": "In our tests on 74 crystals, none a known magnet or with a U, 83 quadrupole couplings lay typically 10% from the measured ones, but small ones can be far off, and in four salts with nearly degenerate d orbitals Fe's Mössbauer splittings were mostly 1.6 to 3 times too large."}, "notes": ["The gradients are for atoms at rest. Vzz is the tensor's principal value of largest size. A coupling is the size of eQVzz/h, for the isotope's tabulated quadrupole moment Q (Stone, IAEA, INDC(NDS)-0833, 2021).", "Spin–orbit coupling is left out, which can move the gradients at and beside Sn. In our tests it moved some heavy elements' by next to nothing, and Bi's in Bi₂Se₃ by over half.", "The gradients are those of the magnetic state, whose order, uneven filling of the orbitals or slight distortion can give a site a gradient or an asymmetry that the structure's symmetry forbids. Where it makes a site's atoms differ, the largest is given. An NQR line leaves out the hyperfine field of that order, which would split it.", "The remaining notes are on the crystal's structure and ground state.", "In our tests on five chlorides and bromides, the gap in r²SCAN with a U was up to 1.5 eV too narrow.", "r²SCAN+U+rVV10 can choose the wrong magnetic order, or give one to a crystal that really has none."], "values": {"sites": {"Cs": {"Vzz_1e21_V_per_m2": 0.0}, "Mn": {"Vzz_1e21_V_per_m2": 0.0}, "Sn": {"Vzz_1e21_V_per_m2": -0.21, "asymmetry": 0.0}, "Br": {"Vzz_1e21_V_per_m2": 22.0, "asymmetry": 0.0, "Vzz_axis": "along ⟨100⟩ (along its bonds to Mn and Sn)", "isotope": "79Br", "quadrupole_coupling_size_MHz": 164, "highest_NQR_line_MHz": 82.0}}}, "structure": {"cell": {"a": 11.146}, "sites": [["Cs", "8c", 0.25, 0.25, 0.25], ["Mn", "4a", 0, 0, 0], ["Sn", "4b", 0.5, 0.5, 0.5], ["Br", "24e", 0.2394, 0, 0]], "relaxed_in": "r²SCAN+U+rVV10 (U = 1.7 eV on Mn)", "starting_structure": "a calculated one from the Alexandria database"}, "ground_state": {"method": "r²SCAN+U+rVV10", "program": "dft", "energy_above_hull_meV_per_atom": 17, "magnetic_order": "antiferromagnetic"}, "notes_on_the_results": {"notes": ["Among the atoms of Br, Vzz lies along 3 different directions.", "By Löwdin's projections, Br's p orbital along the axis of Vzz holds 1.71 electrons, and the two across it 1.88 each on average. These counts move charge from anions to cations, so they compare only between sites with like neighbours, and to about 0.03 electron. In our tests an imbalance of under 0.2 electron followed the gradient poorly."]}, "run_times": {"this_property": ["r²SCAN+U+rVV10 single point with electric field gradients (20 atoms, 64 k-points, spin-polarised): 30 s on 16 vCPUs (Intel Xeon).", "r²SCAN+U+rVV10 single point (20 atoms, 64 k-points, spin-polarised): 50 s on 16 vCPUs (Intel Xeon).", "Together these used 21 vCPU-minutes."]}}